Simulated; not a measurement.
{"formula": "MgZn2(AsO4)2", "space_group": "P2_1/c", "property": "lattice thermal conductivity", "of": {"temperature_K": 600}, "method": {"name": "the phonons' Boltzmann equation with three-phonon, four-phonon and isotope scattering, and wave-like tunnelling between branches, on forces from r²SCAN", "program": "The DFT code, phono3py 4.13 and FourPhonon 1.3, with our own scripts for the force constants", "known_error": "In our test of r²SCAN near 300 K on 7 crystals with such strongly damped phonons, it was typically a factor of 1.4 from the measured value, and mostly too low."}, "notes": ["The crystal is taken as perfectly ordered, and any mixing of its elements on one kind of site, as in a solid solution, would usually lower the conductivity, and greatly if their masses differ widely.", "The conductivity is a mean over directions, for the perfect lattice as it is at 0 K, whether or not that survives to this temperature.", "The force constants were fitted to the forces in 70 randomly displaced supercells, with Born charges found by perturbation theory with r²SCAN.", "The strongest bonds set the cubic forces' share, which says little of a loosely held atom.", "The carriers' medians are weighted by the heat that each mode carries, and that of the free path needn't be the product of the other two. These medians follow whichever modes still carry the heat, so more scattering can raise them.", "Branches are counted from the lowest at each wavevector.", "The phonons' mesh has 225 wavevectors, and a listed mode's share of the heat is that of all its equivalent wavevectors together. The modes nearest Γ also stand for the longer waves that the mesh misses, so their shares, and those of the lowest frequencies, depend on the mesh. The four-phonon rates are sampled at random, so the lifetime and share of a mode that is scattered mostly that way can be far off.", "Tunnelling between branches is in the conductivity, and is left out of the shares of the heat and of the medians.", "An element's sites are numbered in the order in which the structure lists them.", "Wavevectors q are in the reciprocal axes of the conventional cell.", "The remaining notes are on the crystal's structure and ground state.", "The gap in r²SCAN is typically 20 to 30% too narrow, by our tests."], "caution": "Some of these results are doubtful; see the notes after them.", "values": {"conductivity_W_per_m_K": 1.3, "conductivity_by_axis_W_per_m_K": {"a": 1.6, "b": 1.1, "c": 1.3}, "principal_conductivities_W_per_m_K": [1.1, 1.2, 1.6], "isotopically_pure_conductivity_W_per_m_K": 1.3, "conductivity_in_100_nm_grains_W_per_m_K": 1.2, "conductivity_by_axis_within_one_100_nm_grain_W_per_m_K": {"a": 1.5, "b": 1.1, "c": 1.2}, "frequency_below_which_heat_is_carried_in_100_nm_grains_cm-1": {"50%": 56, "90%": 286}, "percent_of_heat_by_the_lowest_three_branches_in_100_nm_grains": 61, "lattice_thermal_diffusivity_mm2_per_s": 0.47, "isochoric_heat_capacity_MJ_per_m3_K": 2.85, "heat_carriers": {"median_free_path_nm": 5.8, "median_speed_km_per_s": 2.4, "median_lifetime_ps": 2.1, "percent_of_heat_capacity_that_carries_half_the_heat": 0.63}, "frequency_below_which_heat_is_carried_cm-1": {"50%": 50, "90%": 268}, "percent_of_heat_by_frequency_cm-1": {"0 to 50": 50, "50 to 100": 23, "100 to 150": 9, "150 to 200": 5, "200 to 250": 2, "250 to 300": 3, "300 to 350": 1, "350 to 400": 2, "400 to 450": 0, "450 to 500": 1, "over 500": 4}, "percent_of_heat_by_branch": {"1": 24, "2": 24, "3": 18, "4": 3, "5": 1, "6": 2, "7 to 78": 29}, "modes_that_carry_the_most_heat": [{"branch": 3, "at": "q = (1/9, 0, 0)", "equivalent_wavevectors": 2, "frequency_cm-1": 49, "speed_km_per_s": 5.8, "lifetime_ps": 4.4, "percent_of_heat": 3.8}, {"branch": 1, "at": "q = (0, 0, 1/5)", "equivalent_wavevectors": 2, "frequency_cm-1": 23, "speed_km_per_s": 2.8, "lifetime_ps": 15, "percent_of_heat": 3.1}, {"branch": 1, "at": "q = (1/9, 0, 0)", "equivalent_wavevectors": 2, "frequency_cm-1": 21, "speed_km_per_s": 2.3, "lifetime_ps": 20, "percent_of_heat": 2.7}, {"branch": 2, "at": "q = (0, 1/5, 0)", "equivalent_wavevectors": 2, "frequency_cm-1": 23, "speed_km_per_s": 2.9, "lifetime_ps": 11, "percent_of_heat": 2.5}, {"branch": 3, "at": "q = (0, 1/5, 0)", "equivalent_wavevectors": 2, "frequency_cm-1": 38, "speed_km_per_s": 4.3, "lifetime_ps": 4.8, "percent_of_heat": 2.4}, {"branch": 3, "at": "q = (0, 1/5, 1/5)", "equivalent_wavevectors": 4, "frequency_cm-1": 56, "speed_km_per_s": 4.0, "lifetime_ps": 3.0, "percent_of_heat": 2.2}, {"branch": 3, "at": "q = (0, 0, 1/5)", "equivalent_wavevectors": 2, "frequency_cm-1": 40, "speed_km_per_s": 4.3, "lifetime_ps": 4.2, "percent_of_heat": 2.0}, {"branch": 2, "at": "q = (1/9, 1/5, −1/5)", "equivalent_wavevectors": 4, "frequency_cm-1": 34, "speed_km_per_s": 2.7, "lifetime_ps": 6.4, "percent_of_heat": 2.0}], "heat_capacity_weighted_anharmonic_linewidth_percent_of_frequency": 7.5, "cubic_forces_at_classical_thermal_displacements_percent_of_harmonic": 22, "four_phonon_percent_of_heat_carrying_phonons_scattering": 25, "tunnelling_percent_of_conductivity": 43}, "structure": {"cell": {"a": 5.296, "b": 8.401, "c": 8.871, "beta": 119.76}, "sites": [["Mg", "2a", 0, 0, 0], ["Zn", "4e", 0.0175, 0.1388, 0.6127], ["As", "4e", 0.3536, 0.6939, 0.3062], ["O", "4e", 0.1762, 0.6278, 0.7436], ["O", "4e", 0.2132, 0.5668, 0.1357], ["O", "4e", 0.2753, 0.6365, 0.4595], ["O", "4e", 0.2847, 0.1982, 0.1155]], "relaxed_in": "r²SCAN", "starting_structure": "a calculated one from the Materials Project"}, "ground_state": {"method": "r²SCAN", "program": "dft", "energy_above_hull_meV_per_atom": 0, "magnetic_order": "none"}, "notes_on_the_results": {"notes": ["The direction of the lowest principal value lies along b.", "The conductivity would be 21% higher without four-phonon scattering, and unchanged in the relaxation-time approximation.", "Our own correction for the longest sound waves, which phono3py's mesh samples poorly, gives 10% of the conductivity.", "The grains' walls are taken to scatter every phonon. The conductivity in grains includes 0.58 W/(m K) of tunnelling, which was calculated again with the walls' scattering added to the modes' widths. The values by axis within one grain include tunnelling.", "Tunnelling isn't calculated again for the mean values without four-phonon scattering and with one isotope of each element, but is held at 0.58 W/(m K).", "By the fitted force constants, the lowest optical mode at Γ is 75 cm⁻¹, moving the atoms mostly along a, with 46% of its kinetic energy on O (21% on O4 and 20% on O3), 26% on As and 23% on Zn; and the lowest mode of the waves that double the cell, at q = (1/2, 0, 0), is 39 cm⁻¹, moving the atoms mostly along c, with 36% of its kinetic energy on Zn, 31% on O (12% on O3 and 12% on O2) and 30% on As. Under 40 cm⁻¹ the fit can be off by tens of cm⁻¹, and can hide a weak instability. A mode can be low because its atoms are heavy, so these shares needn't show which atom is held most loosely.", "At 600 K its phonons are strongly damped. Heat then also shifts their frequencies, which is left out, and can change the value by a third or more.", "A separate calculation of its harmonic spectrum, by frozen waves, found no imaginary mode at its own wavevectors."]}, "run_times": {"this_property": ["Drawing of randomly displaced supercells: 3 s on 4 vCPUs (Intel Xeon).", "r²SCAN single point, 34 runs: from 16 s (78 atoms, 4 k-points) to 3.1 min (78 atoms, 2×2×2 k-mesh) on 4 vCPUs, summing to 24 min.", "r²SCAN single point, 6 runs (130 atoms): from 3 s to 4 s (both of those: 4 k-points) on one H100 GPU, summing to 21 s.", "r²SCAN single point, 34 runs: from 7 s (78 atoms, 4 k-points) to 37 s (104 atoms, 4 k-points) on 16 vCPUs, summing to 10 min.", "r²SCAN DFPT permittivity and Born charges with their ground state (26 atoms, 36 k-points, further k-points of its own for the field's response): 51 s on 4 vCPUs (AMD EPYC).", "phono3py and FourPhonon, phonon Boltzmann transport with three-phonon scattering and randomly sampled four-phonon processes, after a fit of force constants to given forces (26 atoms, 225 three-phonon q-points): 6.0 min on 16 vCPUs (AMD EPYC).", "Together these used 6.0 vCPU-hours and 21 s of an H100."]}}